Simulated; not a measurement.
{"formula": "Mn2OF3", "space_group": "Amm2", "property": "plasma frequency and Fermi velocity", "method": {"name": "r²SCAN+U (U = 1.7 eV on Mn)", "program": "The DFT code and BoltzTraP2 26.3.1", "known_error": "In our tests on 28 metals, its plasma frequencies missed the measured ones by 13% in the median and were mostly too high, most of all in the magnets Fe and FeSn, at 1.7 and 2.6 times the measured."}, "notes": ["BoltzTraP2 interpolated the bands from 333 irreducible k-points. The sums over the Fermi surface are at 300 K, without spin–orbit coupling. The plasma frequency is Drude's, unscreened. All electrons are taken to have one mean free path λ, which isn't calculated. Correlations that make electrons heavier are left out.", "These figures depend on the U, and this method can leave a real Mott insulator metallic.", "These are the figures of the magnetic order that is given, and can change much with that order.", "The remaining notes are on the crystal's structure and ground state.", "r²SCAN+U can choose the wrong magnetic order, or give one to a crystal that really has none."], "caution": "The crystal's structure or ground state is in some doubt; see the notes after the results.", "structure": {"cell": {"a": 12.544, "b": 6.956, "c": 6.609}, "sites": [["Mn", "2a", 0, 0, 0], ["Mn", "2b", 0.5, 0, 0.0784], ["Mn", "4c", 0.1246, 0, 0.5354], ["Mn", "4c", 0.2486, 0, 0.0733], ["Mn", "4c", 0.3745, 0, 0.5433], ["O", "2a", 0, 0, 0.7017], ["O", "2b", 0.5, 0, 0.3678], ["O", "4c", 0.2473, 0, 0.3696], ["F", "2a", 0, 0, 0.3147], ["F", "2b", 0.5, 0, 0.764], ["F", "4c", 0.2546, 0, 0.7575], ["F", "8f", 0.1253, 0.2063, 0.0353], ["F", "8f", 0.3768, 0.1948, 0.0661]], "relaxed_in": "r²SCAN+U (U = 1.7 eV on Mn)", "starting_structure": "a calculated one from the Materials Project"}, "values": {"plasma_frequency_eV": 0.84, "rms_fermi_velocity_1e5_m_per_s": 1.67, "resistivity_times_mean_free_path_1e-16_ohm_m2": 133, "lowest_plasma_frequency_eV": 0.47, "highest_plasma_frequency_eV": 1.28, "resistivity_times_mean_free_path_along_best_axis_1e-16_ohm_m2": 68.7, "resistivity_times_mean_free_path_along_worst_axis_1e-16_ohm_m2": 330, "spin_polarisation_of_current_percent": 100}, "ground_state": {"method": "r²SCAN+U", "program": "dft", "energy_above_hull_meV_per_atom": 50, "magnetic_order": "ferromagnetic", "kind_of_order_is_decided_in_this_method": false}, "notes_on_the_results": {"notes": ["The plasma frequency is 1.28 eV along c, 0.51 along a and 0.47 along b, with a root mean square of 0.84.", "The resistivity times λ is 68.7 × 10⁻¹⁶ Ω m² along c, 202 along a and 330 along b, with a harmonic mean of 133.", "The mean plasma frequency is 0.84 eV for the majority spin and 0.00 eV for the minority spin, which add in squares. In these sums the two spins have 0.12 and 0.00 states per eV and atom. With one relaxation time, the current's spin polarisation is 100%, in favour of the majority spin.", "The remaining notes are on the crystal's structure and ground state.", "Another structure of this formula, one from the Materials Project in space group Imma, lies 19 meV per atom below the crystal.", "The crystal comes out as a metal with its U, which suits insulators: a U favours moments, and an order of charges or orbitals that would open a gap can be missed."]}, "run_times": {"this_property": ["r²SCAN+U single point with band energies, 5 runs (24 atoms, 324 k-points, spin-polarised): from 68 s (bands at 62 k-points) to 4.7 min (bands at 320 k-points) on 16 vCPUs (Intel Xeon), summing to 16 min.", "BoltzTraP2, band interpolation and Boltzmann transport, 3 runs (24 atoms, 6 bands): from 2 s (62 irreducible k-points) to 5 s (333 irreducible k-points) on 4 vCPUs (AMD EPYC), summing to 10 s.", "Together these used 4.3 vCPU-hours."]}}